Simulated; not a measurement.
{"formula": "Y2Ni", "space_group": "Pnma", "property": "plasma frequency and Fermi velocity", "method": {"name": "r²SCAN", "program": "The DFT code and BoltzTraP2 26.3.1", "known_error": "In our tests on 28 metals, its plasma frequencies missed the measured ones by 13% in the median and were mostly too high, most of all in the magnets Fe and FeSn, at 1.7 and 2.6 times the measured."}, "notes": ["BoltzTraP2 interpolated the bands from 132 irreducible k-points. The sums over the Fermi surface are at 300 K, without spin–orbit coupling. The plasma frequency is Drude's, unscreened. All electrons are taken to have one mean free path λ, which isn't calculated. Correlations that make electrons heavier are left out."], "values": {"plasma_frequency_eV": 2.53, "rms_fermi_velocity_1e5_m_per_s": 2.33, "resistivity_times_mean_free_path_1e-16_ohm_m2": 19.7, "lowest_plasma_frequency_eV": 1.84, "highest_plasma_frequency_eV": 3.25, "resistivity_times_mean_free_path_along_best_axis_1e-16_ohm_m2": 12.6, "resistivity_times_mean_free_path_along_worst_axis_1e-16_ohm_m2": 31.7}, "structure": {"cell": {"a": 6.904, "b": 4.843, "c": 8.475}, "sites": [["Y", "4c", 0.015, 0.25, 0.1638], ["Y", "4c", 0.1381, 0.25, 0.5887], ["Ni", "4c", 0.241, 0.25, 0.9132]], "relaxed_in": "r²SCAN", "starting_structure": "a calculated one from the Alexandria database"}, "ground_state": {"method": "r²SCAN", "program": "dft", "energy_above_hull_meV_per_atom": 26, "magnetic_order": "none"}, "notes_on_the_results": {"notes": ["The plasma frequency is 3.25 eV along b, 2.31 along c and 1.84 along a, with a root mean square of 2.53. On their own k-mesh, these sums have 1.07 states per eV and atom at the Fermi level.", "The resistivity times λ is 12.6 × 10⁻¹⁶ Ω m² along b, 24.5 along c and 31.7 along a, with a harmonic mean of 19.7.", "The remaining notes are on the crystal's structure and ground state.", "Another structure of this formula, one from Alexandria in space group C2/m, lies 20 meV per atom below the crystal."]}, "run_times": {"this_property": ["r²SCAN single point with band energies, 3 runs (12 atoms, 160 k-points): from 9 s (bands at 60 k-points) to 52 s (bands at 320 k-points) on 16 vCPUs, summing to 75 s.", "BoltzTraP2, band interpolation and Boltzmann transport, 2 runs (12 atoms, 10 bands): 3 s (132 irreducible k-points) and 4 s (60 irreducible k-points) on 4 vCPUs (AMD EPYC).", "Together these used 20 vCPU-minutes."]}}